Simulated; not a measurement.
{"formula": "V3Mn4Co", "space_group": "P4/mmm", "property": "relaxed structure and formation energy", "method": {"name": "r²SCAN", "program": "dft", "known_error": "On magnetic metals in our tests, it missed measured formation enthalpies by 0.08 eV per atom and volumes by 2% on average. Its competing phases and elements may have used any of our builds. Put on one zero, their energies agreed within 0.13 meV per atom in nine of ten, but about one magnetic run in fifty ended in another state."}, "notes": ["A learned potential took the relaxation's first steps, and DFT finished it. No distortion of lower symmetry was looked for, except any that an order of spins or orbitals brings, so the crystal may be unstable against one.", "The hull is built from a list of measured and predicted phases of these elements, in the same method. Most of those were relaxed by a learned potential and then loosely by DFT, which in a few left the potential's cell as it was.", "In our tests the cohesive energies of 22 transition metals missed by 0.4 eV per atom on average, and a compound carries its elements' errors in proportion.", "The states at the Fermi level are averaged over about 0.1 eV.", "A label such as V1 counts that element's sites, in the structure's order.", "The formation energy is relative to bcc V, antiferromagnetic δ-Mn (lower in r²SCAN than its usual form) and ferromagnetic fcc Co (lower in r²SCAN than its usual form).", "Our list of phases has no other structure of this formula, so none was compared.", "r²SCAN puts the magnetic metals Cr, Fe and Co too low in energy beside many of their compounds, so one that has been made can seem unstable, most of all where that element is among its competing phases. In our tests, the formation energies of CoSb, Co₂P, Zr₂Co, HfCo₂, FeGe, FeSi and Cr₃Si lay about 0.1 to 0.2 eV per atom above measured ones, but those of Pt's alloys with Cr or Fe (CrPt₃, FePt, FePt₃ and Fe₃Pt) lay about as far below.", "r²SCAN can give a metal moments that are too large, or that the real one lacks, and can choose the wrong order.", "r²SCAN's large moments on V made several metals' volumes over 5% too large in our tests."], "structure": {"cell": {"a": 2.951, "c": 11.69}, "sites": [["V", "1a", 0, 0, 0], ["V", "2g", 0, 0, 0.2531], ["Mn", "2h", 0.5, 0.5, 0.1272], ["Mn", "2h", 0.5, 0.5, 0.3821], ["Co", "1b", 0, 0, 0.5]], "relaxed_in": "r²SCAN", "before_relaxation": {"source": "a calculated one from the Alexandria database", "space_group": "P4/mmm", "cell": {"a": 2.892, "c": 11.434}, "sites": [["V", "1a", 0, 0, 0], ["V", "2g", 0, 0, 0.2515], ["Mn", "2h", 0.5, 0.5, 0.1258], ["Mn", "2h", 0.5, 0.5, 0.3768], ["Co", "1b", 0, 0, 0.5]]}}, "values": {"formation_energy_eV_per_atom": -0.201, "energy_above_hull_meV_per_atom": 22, "cohesive_energy_eV_per_atom": 4.16, "band_gap_eV": 0.0, "states_at_fermi_level_per_eV_per_atom": 0.51, "unenhanced_sommerfeld_coefficient_mJ_per_K2_per_mol_of_atoms": 1.2, "density_g_per_cm3": 7.04, "volume_Å3_per_atom": 12.73, "magnetic_order": "ferrimagnetic", "kind_of_order_is_decided_in_this_method": true, "net_moment_μB_per_formula_unit": 5.36, "dimensions_of_bonding": 3, "is_polar": false, "nearest_neighbours_Å": {"Mn–Co": 2.5, "V–Mn": 2.55}, "neighbours": {"V1": "8 Mn at 2.56 Å and 6 V (4 at 2.95 and 2 at 2.96 Å)", "V2": "8 Mn (4 at 2.55 and 4 at 2.57 Å), 1 Co at 2.89 Å and 5 V (4 at 2.95 and 1 at 2.96 Å)", "Mn1": "8 V (4 at 2.55 and 4 at 2.56 Å) and 6 Mn (4 at 2.95, 1 at 2.97 and 1 at 2.98 Å)", "Mn2": "4 Co at 2.50 Å, 4 V at 2.57 Å and 6 Mn (1 at 2.76, 4 at 2.95 and 1 at 2.98 Å)", "Co": "8 Mn at 2.50 Å and 2 V at 2.89 Å"}, "shortest_distances_of_other_pairs_Å": {"Co–Co": 2.95}, "lowest_mixture_of_other_formulas": [{"formula": "VMn", "space_group": "Pm-3m", "share_of_atoms": 0.688, "formation_energy_eV_per_atom": -0.224, "structure_is_from": "the Materials Project"}, {"formula": "Mn2Co", "space_group": "I4/mmm", "share_of_atoms": 0.188, "formation_energy_eV_per_atom": -0.227, "structure_is_from": "our own calculations"}, {"formula": "VMnCo2", "space_group": "Fm-3m", "share_of_atoms": 0.125, "formation_energy_eV_per_atom": -0.212, "structure_is_from": "our own calculations"}], "energy_above_that_mixture_meV_per_atom": 22}, "run_times": {"relaxation_and_ground_state": ["The learned potential PET-OMat, first guess at the structure, which DFT may not use (8 atoms): 8 s on 4 vCPUs (Intel Xeon).", "r²SCAN single point, 3 runs (8 atoms, spin-polarised): from 26 s (98 k-points) to 53 s (484 k-points, light settings) on 4 vCPUs (AMD EPYC), summing to 2.0 min.", "r²SCAN relaxation, 2 runs (8 atoms, 392 k-points, spin-polarised): 15 s (7 steps) and 22 s (8 steps) on 16 vCPUs (AMD EPYC).", "r²SCAN single point, 72 runs (8 atoms): from 12 s (484 k-points, light settings) to 36 s (484 k-points, spin-polarised, light settings) on 4 vCPUs (AMD EPYC), summing to 27 min.", "r²SCAN single point, 8 runs (16 atoms, 256 k-points, spin-polarised, light settings): 16 to 33 s each on 16 vCPUs (AMD EPYC), summing to 3.1 min.", "r²SCAN single point with band energies (8 atoms, 864 k-points, bands at 207 k-points, spin-polarised): 15 s on 16 vCPUs (AMD EPYC).", "Together these used 3.0 vCPU-hours."]}}